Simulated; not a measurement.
{"formula": "DyNiP", "space_group": "P6_3/mmc", "property": "optical response and colour of a metal", "method": {"name": "r²SCAN", "program": "our DFT code", "known_error": "In our tests on 21 metals, its reflectance near 633 nm missed the measured one by 4 percentage points in the median, but by 19 to 28 in copper, TiN and AuAl₂, and in an earlier test by 38 in VN."}, "notes": ["The spectrum is that of independent particles, without local fields or spin–orbit coupling. The free electrons' damping isn't calculated, but taken as 0.1 eV. The transitions between bands are smeared by 0.1 eV, and their lifetimes, which would smooth peaks and dips, are left out.", "A reflectance is a flat surface's at normal incidence, and the colour is that of its mirror reflection in daylight. They and ε are means over polarisations. The film is free-standing and has that mean ε, and the sunlight is AM1.5G. The sphere is far smaller than the wavelength, and a value for a range is a mean over photon energy. The dip is the lowest clear local minimum from 390 to 750 nm, and its place is only rough.", "The 4f electrons of Dy are held in the core, so every transition from or to them is missing.", "The lowest plasmon is taken as the first energy at which ε₁ rises through zero with an ε₂ under 2, or under 5 if that zero is sharp. The strongest peak of energy loss can lie far higher. Over 8 eV ε₁ often grazes zero, so the plasmon can be many eV wide, and another zero could have counted. Its energy hasn't been tested against measurement.", "The remaining notes are on the crystal's structure and ground state.", "Dy is calculated as trivalent, with its 4f electrons held in the core, so their moment and levels are left out. Its PAW file is pslibrary's, regenerated with an added f projector that was set by agreement with VASP."], "structure": {"cell": {"a": 3.872, "c": 15.427}, "sites": [["Dy", "2a", 0, 0, 0], ["Dy", "2b", 0, 0, 0.25], ["Ni", "4f", "1/3", "2/3", 0.1284], ["P", "4f", "1/3", "2/3", 0.623]], "relaxed_in": "r²SCAN", "starting_structure": "a calculated one from the Materials Project"}, "values": {"unscreened_plasma_energy_of_free_electrons_eV": 3.57, "least_unscreened_plasma_energy_over_polarisations_eV": 3.0, "polarisation_of_plasmon_and_onset": "across c", "lowest_plasmon_eV": 17.2, "interband_onset_eV": null, "reflectance_percent": {"450 nm": 32, "550 nm": 38, "633 nm": 54, "650 nm": 55}, "permittivity_at_633_nm": {"ε1": -1.5, "ε2": 13}, "dip_in_reflectance": {"wavelength_nm": 410, "reflectance_percent": 27}, "interband_ε2": {"0.5 eV": 22, "0.75 eV": 19, "1 eV": 17, "1.25 eV": 15, "1.5 eV": 16, "2 eV": 12, "3 eV": 5.8, "5 eV": 8.7}, "plasmonic_quality_−ε1/ε2_at_633_nm": 0.11, "colour_CIELAB": {"L*": 70, "a*": 10, "b*": 12, "C*": 16}, "sunlight_absorbed_by_an_opaque_piece_percent": 54, "daylight_through_a_10_nm_film_percent": 43, "width_of_hyperbolic_range_eV": 0.0, "absorption_of_a_small_sphere_in_water_um2_per_um3": {"400 to 700 nm": 21, "700 to 1350 nm": 7.0}, "mean_interband_ε2_from_800_to_2500_nm": 17}, "ground_state": {"method": "r²SCAN", "program": "our DFT code", "energy_above_hull_meV_per_atom": 0, "magnetic_order_without_4f_moments": "none"}, "notes_on_the_results": {"notes": ["The free electrons' plasma energy is 3.57 eV (3.8 across c and 3.0 along c). The plasmon is given for light polarised across c, where the crystal conducts best. That polarisation's ε₁ first rises through zero at 1.02 eV, but with an ε₂ of 20 that is too damped to count as a plasmon. The lowest zero that is sharp, or has little loss, is the plasmon at 17.20 eV.", "Up to 8 eV, the mean ε₂ of the transitions between bands has local peaks of 18 at 1.7 eV and 10 at 4.5 eV. For light polarised across c, the ε₂ of the transitions between bands is already over 1 at 0.3 eV, the lowest energy that is looked at, so no onset is given. A clear window, in which it stays under 1 just above the plasmon, is looked for only where the plasmon lies under 5 eV.", "At 633 nm, by axis, ε is −5.9 + 10i across c and 7.3 + 18i along c. Depending on the polarisation, it reflects 58% across c and 47% along c, a contrast of 10 points by the unrounded values.", "Between 0.5 and 5 eV, a small sphere of it in water absorbs with its most prominent peak at 2.20 eV, where its cross-section for each volume is 26 μm² per μm³ and ε is −0.92 + 6.4i for the polarisation that absorbs most. By 5 eV that cross-section has risen further, to 42. The sphere's plasmon needs ε₁ near −3.5 and a small ε₂.", "From 1.68 eV to 2.26 eV, ε₁ is negative for one polarisation and positive for another, and that is the widest of several such stretches. But to count as hyperbolic it has to be larger in size than ε₂ in both, and no such range is 0.05 eV wide. Within that stretch it comes nearest at 1.91 eV, where ε is −6.6 + 13i across c and 8.9 + 17i along c."]}, "run_times": {"this_property": ["Our DFT code, r²SCAN single point with independent-particle optics (12 atoms, 363 k-points, 100 empty bands): 33 min on 4 vCPUs (AMD EPYC)."]}}